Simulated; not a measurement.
{"material": "amorphous Ge₈Se₅₀Te₄₂", "nominal_atomic_percent": {"Ge": 8.0, "Se": 50.0, "Te": 42.0}, "how_its_cells_were_made": "A learned potential (a NEP) cooled 6 melts of about 100 atoms (starting temperature 1200 K) at 0.7 K/ps, under 0.3 GPa, and another, PET-MAD, annealed them. VASP, in r²SCAN+rVV10 without spin, then relaxed each glass's atoms and volume at 0 K. The melts were cooled under a load, which was chosen to bring six trial glasses near their measured densities. So fast a quench leaves more disorder than a real glass has, and the composition may really crystallise or unmix.", "cell": "Number 5 of 5. One cell's values scatter about the glass's.", "atoms_in_the_cell": {"Ge": 8, "Se": 50, "Te": 42}, "structure": {"method": "A learned potential's quench, last relaxed in r²SCAN+rVV10 by our DFT code.", "cubic_cell_side_angstrom": 14.858, "positions_angstrom": {"Ge": [[14.28, 6.72, 14.15], [12.94, 13.36, 7.97], [10.41, 7.77, 5.7], [0.82, 14.83, 9.69], [10.49, 3.44, 2.1], [12.26, 5.54, 4.76], [0.45, 1.98, 14.74], [1.13, 14.21, 13.3]], "Se": [[10.69, 5.4, 10.31], [10.64, 8.7, 9.26], [12.72, 12.58, 3.67], [3.76, 6.58, 9.85], [9.03, 7.96, 3.78], [1.66, 7.31, 5.57], [10.64, 13.04, 8.45], [0.26, 6.31, 1.49], [2.49, 14.36, 11.35], [14.52, 8.86, 13.26], [0.89, 11.85, 13.35], [13.59, 6.87, 10.28], [12.65, 7.93, 4.88], [11.26, 3.27, 11.19], [4.35, 4.46, 3.41], [4.76, 1.8, 8.5], [3.49, 0.5, 4.58], [10.88, 1.75, 3.68], [8.16, 4.05, 1.84], [0.38, 5.19, 12.53], [14.82, 2.22, 10.11], [4.71, 11.93, 3.08], [1.29, 2.22, 3.03], [13.99, 0.62, 13.24], [5.93, 7.91, 1.94], [9.08, 8.14, 0.52], [6.87, 8.84, 10.19], [14.09, 2.6, 1.82], [3.21, 10.16, 10.95], [13.44, 11.34, 6.88], [8.73, 12.83, 11.58], [8.69, 13.33, 5.62], [10.6, 5.55, 6.53], [9.86, 9.5, 7.22], [7.09, 1.52, 11.46], [2.02, 14.2, 7.76], [13.16, 0.48, 6.75], [8.03, 11.65, 0.22], [11.99, 6.12, 13.87], [8.67, 8.69, 11.66], [6.18, 10.93, 6.31], [5.31, 7.73, 13.47], [5.57, 12.6, 10.08], [13.9, 4.01, 5.35], [8.33, 5.37, 10.36], [3.82, 2.69, 10.59], [11.53, 5.53, 2.52], [13.05, 8.91, 9.31], [13.93, 13.34, 10.15], [2.08, 0.28, 0.41]], "Te": [[12.16, 1.95, 9.05], [1.07, 0.69, 5.72], [8.93, 2.8, 5.12], [6.42, 8.15, 4.4], [11.37, 2.71, 14.63], [4.56, 5.71, 1.22], [4.57, 10.75, 0.83], [6.92, 1.57, 3.7], [0.63, 10.2, 2.54], [6.33, 14.42, 5.51], [4.12, 9.69, 7.47], [4.91, 4.84, 11.34], [4.58, 12.86, 13.84], [1.15, 11.02, 7.45], [5.64, 10.47, 11.82], [1.27, 4.1, 8.85], [13.9, 5.39, 8.01], [3.39, 9.04, 4.77], [2.08, 3.72, 13.71], [4.3, 3.49, 6.72], [11.04, 12.16, 12.3], [2.5, 13.05, 3.88], [9.32, 0.53, 11.26], [6.61, 14.11, 0.4], [8.51, 12.38, 3.18], [9.33, 0.69, 14.67], [13.38, 13.74, 1.49], [1.82, 4.49, 4.17], [6.85, 4.76, 6.63], [7.54, 3.4, 8.98], [7.66, 6.99, 13.53], [2.27, 7.86, 11.57], [9.6, 0.57, 8.26], [7.57, 3.06, 14.3], [5.14, 1.85, 0.09], [2.1, 8.09, 1.48], [7.27, 12.02, 8.38], [10.79, 10.83, 3.39], [11.13, 8.54, 13.93], [14.03, 11.17, 0.3], [10.44, 12.63, 0.18], [1.26, 8.32, 7.94]]}}, "density": {"method": "The volume that VASP's r²SCAN+rVV10 gave after the learned potential's quench.", "known_error": "It was about 4% under the measured density in 32 chalcogenide glasses and films.", "g_per_cm3": 5.01}, "thermal_conductivity": {"method": "Calculated by the harmonic theory of Allen and Feldman, in r²SCAN+rVV10 without spin, by our plane-wave PAW DFT code. That relaxed the cell's atoms again at its volume, to 0.003 eV/Å, and found its force constants by perturbation theory, at 300 eV and Γ. They were interpolated to 4×4×4 wavevectors, with the long-ranged forces of the Born charges. A mode's diffusivity sums its couplings to the others by the heat flux, and we gave that sum's delta function a Gaussian's standard deviation of 0.3 meV, which is four spacings of the lower half of the modes. The modes have Bose–Einstein statistics, and the structure is frozen at every temperature. Anharmonicity, the long free paths of sound waves, any electrons' heat and a film's interfaces are left out.", "known_error": "It usually reads low, and it failed its check on changes. For about 35 chalcogenide glasses and films at room temperature, it gave a median of about 0.75 of the measured value, and 0.6 to 1.15 for eight in ten. Most bulk selenides read about 0.7, as did Ge₂Sb₂Te₅, the best-measured film, while one laboratory's films and two Te-rich glasses mostly read high. It followed the changes among bulk Ge–Ga–Se glasses, but among like tellurides it did worse than assuming none. Other temperatures are unchecked, and many such glasses soften or crystallise below 600 K.", "at_300_k_w_per_m_k": 0.138, "along_x_y_and_z_at_300_k_w_per_m_k": [0.141, 0.132, 0.142], "by_temperature_w_per_m_k": {"100 K": 0.13, "150 K": 0.135, "200 K": 0.137, "250 K": 0.138, "300 K": 0.138, "400 K": 0.139, "500 K": 0.139, "600 K": 0.139}}, "dielectric_response": {"method": "Perturbation theory in r²SCAN+rVV10 by our DFT code, on one shifted k-point, with the ions' part from the harmonic modes at Γ. One soft mode can dominate that part in a cell.", "known_error": "These weren't checked against measurements, and defect levels in a quenched cell's gap can inflate them. In 99 chalcogenide cells the electronic constant was a median 6% above that of a method in VASP, and the static one 9%. In this cell, the program warned that the k-points may be too few for this response.", "electronic_dielectric_constant": 12.7, "static_dielectric_constant": 24.0, "mean_born_charges_e": {"Ge": 2.78, "Se": -1.24, "Te": 0.94}}, "notes_on_the_results": {"remarks": ["One melt gave no relaxation. The relaxation stalled."]}, "run_times": ["r²SCAN+rVV10 relaxation, perturbation theory with a field and Allen–Feldman sums in our DFT code (100 atoms): 3,171 s on 16 vCPUs (AMD EPYC)."]}